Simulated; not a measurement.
{"formula": "Ca2P2Se6", "space_group": "P2_1/c", "property": "surface energy and band edges", "of": {"face": "(0 1 1)", "termination": "CaSe, with Se at 0.55 Å beneath it as cut"}, "method": {"name": "r²SCAN on a slab, with HSE06 for the band edges that are marked so", "program": "dft", "known_error": "In our tests on ten faces, ionisation energies were on average 0.4 eV off in HSE06 and 0.8 in r²SCAN, and up to 1.1 and 1.7 too low (MgO), and seven faces' affinities 0.3 and 0.4 eV off on average, and up to 0.9 and 1.2; the surface energy is untested."}, "notes": ["The cut breaks 9.4 Ca–Se (3.04 to 3.37 Å) bonds per nm², for the two new faces together.", "The slab is bare and stoichiometric. A learned potential (PET-OMat) chose its cut and starting positions, from which r²SCAN relaxed it, with its middle held. A reconstruction may have been missed.", "The remaining notes are on the crystal's structure and ground state.", "The gap in r²SCAN is typically 20 to 30% too narrow, by our tests."], "caution": "The crystal's structure or ground state is in some doubt; see the notes after the results.", "values": {"surface_energy_J_per_m2": 0.23, "ionisation_energy_eV": 5.77, "electron_affinity_eV": 3.16, "ionisation_energy_hse06_eV": 6.1, "electron_affinity_hse06_eV": 2.91, "gap_at_face_eV": 2.61, "tensile_surface_stress_averaged_over_directions_N_per_m": 0.1, "outer_atoms_move_out_from_slab_middle_A": {"Ca": -0.66, "Se": 0.08}}, "structure": {"cell": {"a": 6.897, "b": 7.575, "c": 11.697, "beta": 124.04}, "sites": [["Ca", "4e", 0.2145, 0.1154, 0.2529], ["P", "4e", 0.1289, 0.6064, 0.0636], ["Se", "4e", 0.0947, 0.1898, 0.9352], ["Se", "4e", 0.2737, 0.7011, 0.9493], ["Se", "4e", 0.3877, 0.0127, 0.7631]], "relaxed_in": "r²SCAN", "starting_structure": "a measured one from the Crystallography Open Database", "slab": {"atoms": 60, "thickness_A": 17.9, "surface_cell": {"a": 6.9, "b": 12.31, "gamma": 91.6}}}, "ground_state": {"method": "r²SCAN", "program": "dft", "energy_above_hull_meV_per_atom": 0, "magnetic_order": "none"}, "notes_on_the_results": {"notes": ["The remaining notes are on the crystal's structure and ground state.", "Learned potentials relaxed some other structures of this formula and put them higher, and DFT didn't calculate them, so one may still be lower."]}, "run_times": {"this_property": ["The learned potential PET-OMat, first guess at the structure, which DFT may not use (20 atoms): 10 s on 4 vCPUs (Intel Xeon).", "The learned potential PET-OMat, screening and relaxations of candidate slabs, 3 runs (at most 128 atoms): from 59 s (1 face) to 6.1 min (14 faces) on 16 vCPUs (AMD EPYC), summing to 8.2 min.", "r²SCAN relaxation in a fixed cell, 3 runs (40 atoms, 6 k-points, cell with vacuum): from 61 s (4 steps) to 2.0 min (6 steps) on 4 vCPUs, summing to 4.4 min.", "r²SCAN relaxation in a fixed cell, 3 runs (60 atoms, 6 k-points, cell with vacuum): from 45 s (7 steps) to 73 s (6 steps) on 16 vCPUs, summing to 2.9 min.", "r²SCAN single point, 9 runs: from 13 s (20 atoms, 30 k-points) to 71 s (40 atoms, 9 k-points, cell with vacuum) on 4 vCPUs, summing to 6.0 min.", "r²SCAN single point, 3 runs (60 atoms, cell with vacuum): from 36 s (6 k-points) to 67 s (9 k-points) on 16 vCPUs (Intel Xeon), summing to 2.4 min.", "r²SCAN single point with band energies, 3 runs (60 atoms, cell with vacuum): from 90 s (6 k-points, bands at 17 k-points) to 3.9 min (9 k-points, bands at 17 k-points) on 16 vCPUs (Intel Xeon), summing to 7.2 min.", "r²SCAN single point with band energies, 2 runs (20 atoms, bands at 1 k-point): 14 s (18 k-points) and 17 s (24 k-points) on 4 vCPUs (Intel Xeon).", "HSE06 single point with band energies (20 atoms, 24 k-points, bands at 5 k-points): 33 s on 32 vCPUs (AMD EPYC).", "HSE06 single point, 3 runs (40 atoms, cell with vacuum): from 51 s (2 k-points) to 99 s (4 k-points) on 16 vCPUs (Intel Xeon), summing to 4.1 min.", "Together these used 7.6 vCPU-hours.", "These runs were for 3 cuts of its faces together."]}}